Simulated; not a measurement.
{"formula": "BaGd2Sc2O7", "space_group": "P4_2/mnm", "property": "electric field gradients and quadrupole couplings", "method": {"name": "r²SCAN", "program": "dft", "known_error": "In our tests on 74 crystals, none a known magnet or with a U, 83 quadrupole couplings lay typically 10% from the measured ones, but small ones can be far off, and in four salts with nearly degenerate d orbitals Fe's Mössbauer splittings were mostly 1.6 to 3 times too large."}, "notes": ["The gradients are for atoms at rest. Vzz is the tensor's principal value of largest size. A coupling is the size of eQVzz/h, for the isotope's tabulated quadrupole moment Q (Stone, IAEA, INDC(NDS)-0833, 2021). A site's number counts its element's sites in the structure's order.", "Spin–orbit coupling is left out, which can move the gradients at and beside Gd. In our tests it moved some heavy elements' by next to nothing, and Bi's in Bi₂Se₃ by over half.", "The gradient at Gd is less sure than the known error says: in our tests on three metals, Gd's was 0.4 to 1.6 times the measured one.", "The gradients are those of the magnetic state, whose order, uneven filling of the orbitals or slight distortion can give a site a gradient or an asymmetry that the structure's symmetry forbids. Where it makes a site's atoms differ, the largest is given. An NQR line leaves out the hyperfine field of that order, which would split it.", "The remaining notes are on the crystal's structure and ground state.", "The gap in r²SCAN is typically 20 to 30% too narrow, by our tests.", "r²SCAN can choose the wrong magnetic order, or give one to a crystal that really has none."], "caution": "The crystal's structure or ground state is in some doubt; see the notes after the results.", "structure": {"cell": {"a": 5.78, "c": 19.909}, "sites": [["Ba", "4f", 0.2387, 0.2387, 0], ["Gd", "8j", 0.2195, 0.2195, 0.1854], ["Sc", "8j", 0.2406, 0.2406, 0.3958], ["O", "4e", 0, 0, 0.0951], ["O", "4e", 0, 0, 0.3667], ["O", "4g", 0.2859, 0.7141, 0], ["O", "8h", 0, 0.5, 0.1171], ["O", "8j", 0.3207, 0.3207, 0.2876]], "relaxed_in": "r²SCAN", "starting_structure": "a calculated one from the Materials Project"}, "values": {"sites": {"Ba": {"Vzz_1e21_V_per_m2": -12.1, "asymmetry": 0.51, "isotope": "137Ba", "quadrupole_coupling_size_MHz": 69.1, "highest_NQR_line_MHz": 36.0}, "Gd": {"Vzz_1e21_V_per_m2": 10.1, "asymmetry": 0.47, "isotope": "155Gd", "quadrupole_coupling_size_MHz": 311, "highest_NQR_line_MHz": 161}, "Sc": {"Vzz_1e21_V_per_m2": 2.56, "asymmetry": 0.29, "Vzz_axis": "towards a neighbouring O", "isotope": "45Sc", "quadrupole_coupling_size_MHz": 13.6, "highest_NQR_line_MHz": 2.9}, "O1": {"Vzz_1e21_V_per_m2": 1.2, "asymmetry": 0.06, "isotope": "17O", "quadrupole_coupling_size_MHz": 0.744, "highest_NQR_line_MHz": 0.223}, "O2": {"Vzz_1e21_V_per_m2": -2.25, "asymmetry": 0.56, "isotope": "17O", "quadrupole_coupling_size_MHz": 1.39, "highest_NQR_line_MHz": 0.397}, "O3": {"Vzz_1e21_V_per_m2": 0.74, "asymmetry": 0.57, "isotope": "17O", "quadrupole_coupling_size_MHz": 0.455, "highest_NQR_line_MHz": 0.129}, "O4": {"Vzz_1e21_V_per_m2": -2.22, "asymmetry": 0.51, "isotope": "17O", "quadrupole_coupling_size_MHz": 1.37, "highest_NQR_line_MHz": 0.394}, "O5": {"Vzz_1e21_V_per_m2": 1.57, "asymmetry": 0.14, "isotope": "17O", "quadrupole_coupling_size_MHz": 0.971, "highest_NQR_line_MHz": 0.29}}}, "ground_state": {"method": "r²SCAN", "program": "dft", "energy_above_hull_meV_per_atom": 0, "magnetic_order": "antiferromagnetic", "kind_of_order_is_decided_in_this_method": false}, "notes_on_the_results": {"notes": ["The remaining notes are on the crystal's structure and ground state.", "The magnetic order is undecided, since the lowest states are too close to rank with confidence.", "The gap depends on the order: in r²SCAN and on the same k-points, another state, with a net moment of 3.5 μB per formula unit, has a gap that is 0.07 eV narrower."]}, "run_times": {"this_property": ["r²SCAN single point with electric field gradients (48 atoms, 64 k-points, spin-polarised): 2.3 min on 16 vCPUs (AMD EPYC)."]}}